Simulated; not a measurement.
{"material": "amorphous Si₀.₈Hf₀.₂O₁.₇₁N₀.₁₉ on GaN", "family": "amorphous insulators on GaN and silicon carbide", "design": {"channel": "GaN", "host": "Si", "guest": "Hf", "share": 0.2, "nitrogen": 0.1}, "what": "one periodic stack of amorphous Si₀.₈Hf₀.₂O₁.₇₁N₀.₁₉ and GaN(0001), with two interfaces", "formula": "Ga120Hf8H18N128O77Si32", "method": "Quenched from the melt with the learned potential PET-MAD, and partly relaxed in r²SCAN with the channel's inner planes held. The barriers use this stack's line-up, HSE06 edges for the channel, and dielectric-dependent PBE0 edges for the vibrating glass. The channel is two mirrored halves, whose backs are capped with hydrogen and face each other across a gap.", "check_against_measurements": {"summary": "Barriers for holes were compared with 18 photoemission values from three groups, mostly of simple oxides on GaN. A change of insulator within one group's values was 0.63 eV off, against 1.03 eV for predicting no change, but among the metal oxides alone it was hardly better than predicting no change. Barriers for electrons failed the same check (1.6 eV off, no better than no change), and oxynitrides, the interface's own dipole and the other properties are unchecked.", "properties": {"barrier for holes": {"bar": "missed, with an error in a change of 0.63 eV, where 0.5 was allowed and predicting no change gives 1.03", "least_change_taken_as_resolved": "0.65 eV"}}, "failed": {"barrier for electrons": "an error in a change of 1.63 eV, against a bar of 0.50 and 1.60 for predicting no change"}}, "known_limit": "Against 12 measured cases on GaN and SiC, ten of this method's conduction edges were within about 0.8 eV, as often high as low. MgO's was about 3 eV too low, and that of an oxide of Al and Ti 1.5 eV too high. So a change in the barrier for electrons between insulators was no better than predicting none.", "caveats": ["By our own rule, a cell is partly crystallised if its cations' strongest Bragg peak is over half a perfect crystal's. Glassy ones have 0.15 to 0.4 of it, and some lie between.", "The hybrid's gaps of these glasses can miss those of real films by about 2 eV either way. Silica's is 9.9 eV against a measured 8.9 (Afanas'ev and Stesmans, 2000), and MgO's barriers on GaN are 2.3 eV for holes and 0.1 for electrons, against a measured 1.2 and 2.8 (Supardan and colleagues, 2019)."], "against_photoemission": "This very pair wasn't compared. In the check's SiO₂ on GaN, the barrier for holes is within 0.1 eV of the median of 2 series of measurements (whose values span 1.2 eV). Nitrogen moves the valence edge, and this design may miss by another amount.", "quench_ps": 13.8, "partly_crystallised": false, "strongest_bragg_peak_of_the_cations": 0.251, "barriers_ev": {"electrons": 3.566, "holes": 0.84}, "r2scan_gap_at_one_k_point_ev": 1.815, "largest_force_left_ev_angstrom": 0.03, "structure_from_learned_potential": {"lattice_angstrom": [[9.567, 5.524, 0.0], [-9.567, 5.524, 0.0], [0.0, 0.0, 46.831]], "sites_fractional": [["Ga", 0.0074, 0.5141, 0.5985], ["Ga", 0.1748, 0.8417, 0.597], ["Ga", 0.9944, 0.9995, 0.6017], ["Ga", 0.1657, 0.3332, 0.5982], ["Ga", 0.3361, 0.6668, 0.598], ["Ga", 0.3305, 0.1677, 0.6001], ["Ga", 0.4968, 0.5041, 0.601], ["Ga", 0.6659, 0.8379, 0.5978], ["Ga", 0.5065, 0.0103, 0.599], ["Ga", 0.6729, 0.3391, 0.5978], ["Ga", 0.8313, 0.6753, 0.5979], ["Ga", 0.8333, 0.1689, 0.5993], ["N", 0.1732, 0.6759, 0.584], ["N", 0.337, 0.0071, 0.5847], ["N", 0.163, 0.1646, 0.5862], ["N", 0.3318, 0.4987, 0.584], ["N", 0.4993, 0.839, 0.5857], ["N", 0.5005, 0.336, 0.5878], ["N", 0.6619, 0.6665, 0.5847], ["N", 0.835, 0.0048, 0.5847], ["N", 0.6716, 0.1734, 0.5837], ["N", 0.8376, 0.5101, 0.5854], ["N", 0.0047, 0.8385, 0.5862], ["N", 0.001, 0.341, 0.5869], ["Ga", 0.1678, 0.6678, 0.5429], ["Ga", 0.3345, 0.0013, 0.5434], ["Ga", 0.1658, 0.1656, 0.5442], ["Ga", 0.3334, 0.4997, 0.5433], ["Ga", 0.4999, 0.8343, 0.5438], ["Ga", 0.4997, 0.3339, 0.5446], ["Ga", 0.6652, 0.666, 0.5435], ["Ga", 0.834, 0.0009, 0.5437], ["Ga", 0.6674, 0.1671, 0.5431], ["Ga", 0.8341, 0.5015, 0.5436], ["Ga", 0.0007, 0.8346, 0.5439], ["Ga", 0.9999, 0.3341, 0.5442], ["N", 0.0, 0.5, 0.53], ["N", 0.1667, 0.8333, 0.53], ["N", 0.0, 0.0, 0.53], ["N", 0.1667, 0.3333, 0.53], ["N", 0.3333, 0.6667, 0.53], ["N", 0.3333, 0.1667, 0.53], ["N", 0.5, 0.5, 0.53], ["N", 0.6667, 0.8333, 0.53], ["N", 0.5, 0.0, 0.53], ["N", 0.6667, 0.3333, 0.53], ["N", 0.8333, 0.6667, 0.53], ["N", 0.8333, 0.1667, 0.53], ["Ga", 0.0, 0.5, 0.4882], ["Ga", 0.1667, 0.8333, 0.4882], ["Ga", 0.0, 0.0, 0.4882], ["Ga", 0.1667, 0.3333, 0.4882], ["Ga", 0.3333, 0.6667, 0.4882], ["Ga", 0.3333, 0.1667, 0.4882], ["Ga", 0.5, 0.5, 0.4882], ["Ga", 0.6667, 0.8333, 0.4882], ["Ga", 0.5, 0.0, 0.4882], ["Ga", 0.6667, 0.3333, 0.4882], ["Ga", 0.8333, 0.6667, 0.4882], ["Ga", 0.8333, 0.1667, 0.4882], ["N", 0.1667, 0.6667, 0.4745], ["N", 0.3333, 1.0, 0.4745], ["N", 0.1667, 0.1667, 0.4745], ["N", 0.3333, 0.5, 0.4745], ["N", 0.5, 0.8333, 0.4745], ["N", 0.5, 0.3333, 0.4745], ["N", 0.6667, 0.6667, 0.4745], ["N", 0.8333, 1.0, 0.4745], ["N", 0.6667, 0.1667, 0.4745], ["N", 0.8333, 0.5, 0.4745], ["N", 0.0, 0.8333, 0.4745], ["N", 1.0, 0.3333, 0.4745], ["Ga", 0.1667, 0.6667, 0.4327], ["Ga", 0.3333, 1.0, 0.4327], ["Ga", 0.1667, 0.1667, 0.4327], ["Ga", 0.3333, 0.5, 0.4327], ["Ga", 0.5, 0.8333, 0.4327], ["Ga", 0.5, 0.3333, 0.4327], ["Ga", 0.6667, 0.6667, 0.4327], ["Ga", 0.8333, 1.0, 0.4327], ["Ga", 0.6667, 0.1667, 0.4327], ["Ga", 0.8333, 0.5, 0.4327], ["Ga", 0.0, 0.8333, 0.4327], ["Ga", 1.0, 0.3333, 0.4327], ["N", 0.0, 0.5, 0.4191], ["N", 0.1667, 0.8333, 0.4191], ["N", 0.0, 0.0, 0.4191], ["N", 0.1667, 0.3333, 0.4191], ["N", 0.3333, 0.6667, 0.4191], ["N", 0.3333, 0.1667, 0.4191], ["N", 0.5, 0.5, 0.4191], ["N", 0.6667, 0.8333, 0.4191], ["N", 0.5, 0.0, 0.4191], ["N", 0.6667, 0.3333, 0.4191], ["N", 0.8333, 0.6667, 0.4191], ["N", 0.8333, 0.1667, 0.4191], ["Ga", 0.0, 0.5, 0.3773], ["Ga", 0.1667, 0.8333, 0.3773], ["Ga", 0.0, 0.0, 0.3773], ["Ga", 0.1667, 0.3333, 0.3773], ["Ga", 0.3333, 0.6667, 0.3773], ["Ga", 0.3333, 0.1667, 0.3773], ["Ga", 0.5, 0.5, 0.3773], ["Ga", 0.6667, 0.8333, 0.3773], ["Ga", 0.5, 0.0, 0.3773], ["Ga", 0.6667, 0.3333, 0.3773], ["Ga", 0.8333, 0.6667, 0.3773], ["Ga", 0.8333, 0.1667, 0.3773], ["N", 0.1667, 0.6667, 0.3636], ["N", 0.3333, 1.0, 0.3636], ["N", 0.1667, 0.1667, 0.3636], ["N", 0.3333, 0.5, 0.3636], ["N", 0.5, 0.8333, 0.3636], ["N", 0.5, 0.3333, 0.3636], ["N", 0.6667, 0.6667, 0.3636], ["N", 0.8333, 1.0, 0.3636], ["N", 0.6667, 0.1667, 0.3636], ["N", 0.8333, 0.5, 0.3636], ["N", 0.0, 0.8333, 0.3636], ["N", 1.0, 0.3333, 0.3636], ["H", 0.3333, 1.0, 0.3418], ["H", 0.1667, 0.1667, 0.3418], ["H", 0.3333, 0.5, 0.3418], ["H", 0.5, 0.8333, 0.3418], ["H", 0.6667, 0.6667, 0.3418], ["H", 0.6667, 0.1667, 0.3418], ["H", 0.8333, 0.5, 0.3418], ["H", 0.0, 0.8333, 0.3418], ["H", 1.0, 0.3333, 0.3418], ["Ga", 0.9986, 0.4869, 0.9979], ["Ga", 0.1504, 0.806, 0.9971], ["Ga", 0.0038, 0.9908, 0.0038], ["Ga", 0.1741, 0.3248, 0.9999], ["Ga", 0.3337, 0.6611, 0.001], ["Ga", 0.3306, 0.1556, 0.9992], ["Ga", 0.4994, 0.4975, 0.0023], ["Ga", 0.6666, 0.8275, 0.0039], ["Ga", 0.5036, 0.9962, 0.9983], ["Ga", 0.6655, 0.3284, 0.0008], ["Ga", 0.8319, 0.6602, 0.9995], ["Ga", 0.834, 0.1567, 0.004], ["N", 0.1626, 0.6527, 0.0139], ["N", 0.3271, 0.9836, 0.0105], ["N", 0.1682, 0.1605, 0.0146], ["N", 0.3302, 0.493, 0.0147], ["N", 0.5002, 0.8299, 0.0136], ["N", 0.4958, 0.3263, 0.0135], ["N", 0.6674, 0.6621, 0.016], ["N", 0.8343, 0.9933, 0.0155], ["N", 0.6696, 0.1622, 0.0146], ["N", 0.8352, 0.4938, 0.0127], ["N", 0.999, 0.8214, 0.0145], ["N", 0.004, 0.3232, 0.0129], ["Ga", 0.1657, 0.6653, 0.0551], ["Ga", 0.3318, 0.9967, 0.0539], ["Ga", 0.1677, 0.1671, 0.056], ["Ga", 0.3328, 0.4993, 0.0559], ["Ga", 0.4995, 0.8333, 0.0555], ["Ga", 0.4992, 0.3322, 0.0554], ["Ga", 0.6674, 0.6659, 0.0566], ["Ga", 0.8335, 0.9992, 0.0569], ["Ga", 0.6663, 0.1662, 0.056], ["Ga", 0.8342, 0.4997, 0.0547], ["Ga", 0.0002, 0.8304, 0.0557], ["Ga", 0.0017, 0.3336, 0.0553], ["N", 0.0, 0.5, 0.0691], ["N", 0.1667, 0.8333, 0.0691], ["N", 0.0, 0.0, 0.0691], ["N", 0.1667, 0.3333, 0.0691], ["N", 0.3333, 0.6667, 0.0691], ["N", 0.3333, 0.1667, 0.0691], ["N", 0.5, 0.5, 0.0691], ["N", 0.6667, 0.8333, 0.0691], ["N", 0.5, 0.0, 0.0691], ["N", 0.6667, 0.3333, 0.0691], ["N", 0.8333, 0.6667, 0.0691], ["N", 0.8333, 0.1667, 0.0691], ["Ga", 0.0, 0.5, 0.1109], ["Ga", 0.1667, 0.8333, 0.1109], ["Ga", 0.0, 0.0, 0.1109], ["Ga", 0.1667, 0.3333, 0.1109], ["Ga", 0.3333, 0.6667, 0.1109], ["Ga", 0.3333, 0.1667, 0.1109], ["Ga", 0.5, 0.5, 0.1109], ["Ga", 0.6667, 0.8333, 0.1109], ["Ga", 0.5, 0.0, 0.1109], ["Ga", 0.6667, 0.3333, 0.1109], ["Ga", 0.8333, 0.6667, 0.1109], ["Ga", 0.8333, 0.1667, 0.1109], ["N", 0.1667, 0.6667, 0.1246], ["N", 0.3333, 1.0, 0.1246], ["N", 0.1667, 0.1667, 0.1246], ["N", 0.3333, 0.5, 0.1246], ["N", 0.5, 0.8333, 0.1246], ["N", 0.5, 0.3333, 0.1246], ["N", 0.6667, 0.6667, 0.1246], ["N", 0.8333, 1.0, 0.1246], ["N", 0.6667, 0.1667, 0.1246], ["N", 0.8333, 0.5, 0.1246], ["N", 0.0, 0.8333, 0.1246], ["N", 1.0, 0.3333, 0.1246], ["Ga", 0.1667, 0.6667, 0.1664], ["Ga", 0.3333, 1.0, 0.1664], ["Ga", 0.1667, 0.1667, 0.1664], ["Ga", 0.3333, 0.5, 0.1664], ["Ga", 0.5, 0.8333, 0.1664], ["Ga", 0.5, 0.3333, 0.1664], ["Ga", 0.6667, 0.6667, 0.1664], ["Ga", 0.8333, 1.0, 0.1664], ["Ga", 0.6667, 0.1667, 0.1664], ["Ga", 0.8333, 0.5, 0.1664], ["Ga", 0.0, 0.8333, 0.1664], ["Ga", 1.0, 0.3333, 0.1664], ["N", 0.0, 0.5, 0.18], ["N", 0.1667, 0.8333, 0.18], ["N", 0.0, 0.0, 0.18], ["N", 0.1667, 0.3333, 0.18], ["N", 0.3333, 0.6667, 0.18], ["N", 0.3333, 0.1667, 0.18], ["N", 0.5, 0.5, 0.18], ["N", 0.6667, 0.8333, 0.18], ["N", 0.5, 0.0, 0.18], ["N", 0.6667, 0.3333, 0.18], ["N", 0.8333, 0.6667, 0.18], ["N", 0.8333, 0.1667, 0.18], ["Ga", 0.0, 0.5, 0.2218], ["Ga", 0.1667, 0.8333, 0.2218], ["Ga", 0.0, 0.0, 0.2218], ["Ga", 0.1667, 0.3333, 0.2218], ["Ga", 0.3333, 0.6667, 0.2218], ["Ga", 0.3333, 0.1667, 0.2218], ["Ga", 0.5, 0.5, 0.2218], ["Ga", 0.6667, 0.8333, 0.2218], ["Ga", 0.5, 0.0, 0.2218], ["Ga", 0.6667, 0.3333, 0.2218], ["Ga", 0.8333, 0.6667, 0.2218], ["Ga", 0.8333, 0.1667, 0.2218], ["N", 0.1667, 0.6667, 0.2355], ["N", 0.3333, 1.0, 0.2355], ["N", 0.1667, 0.1667, 0.2355], ["N", 0.3333, 0.5, 0.2355], ["N", 0.5, 0.8333, 0.2355], ["N", 0.5, 0.3333, 0.2355], ["N", 0.6667, 0.6667, 0.2355], ["N", 0.8333, 1.0, 0.2355], ["N", 0.6667, 0.1667, 0.2355], ["N", 0.8333, 0.5, 0.2355], ["N", 0.0, 0.8333, 0.2355], ["N", 1.0, 0.3333, 0.2355], ["H", 0.3333, 1.0, 0.2573], ["H", 0.1667, 0.1667, 0.2573], ["H", 0.3333, 0.5, 0.2573], ["H", 0.5, 0.8333, 0.2573], ["H", 0.6667, 0.6667, 0.2573], ["H", 0.6667, 0.1667, 0.2573], ["H", 0.8333, 0.5, 0.2573], ["H", 0.0, 0.8333, 0.2573], ["H", 1.0, 0.3333, 0.2573], ["O", 0.2171, 0.9602, 0.8252], ["N", 0.2941, 0.6237, 0.6371], ["O", 0.29, 0.431, 0.7993], ["O", 0.9094, 0.5045, 0.8684], ["O", 0.7253, 0.6496, 0.7281], ["Si", 0.5098, 0.8103, 0.7589], ["O", 0.9625, 0.748, 0.8261], ["O", 0.4791, 0.2828, 0.8272], ["O", 0.2554, 0.8627, 0.6409], ["Si", 0.4801, 0.2462, 0.8963], ["Si", 0.2572, 0.2217, 0.9383], ["Si", 0.9601, 0.0998, 0.7305], ["O", 0.702, 0.8529, 0.8735], ["O", 0.1908, 0.2903, 0.8721], ["Si", 0.3229, 0.415, 0.7107], ["O", 0.4869, 0.5174, 0.7096], ["Si", 0.8371, 0.9819, 0.8577], ["Hf", 0.8514, 0.548, 0.6627], ["Si", 0.0568, 0.6629, 0.7004], ["O", 0.8166, 0.6934, 0.6375], ["O", 0.9969, 0.3752, 0.8086], ["Si", 0.6469, 0.6626, 0.9517], ["O", 0.7734, 0.6443, 0.9624], ["N", 0.622, 0.3947, 0.88], ["O", 0.6198, 0.9134, 0.7828], ["O", 0.1317, 0.8101, 0.7803], ["N", 0.8143, 0.6843, 0.8794], ["Si", 0.9592, 0.7936, 0.8589], ["O", 0.6698, 0.5108, 0.8222], ["Si", 0.2112, 0.1008, 0.7216], ["O", 0.9864, 0.7314, 0.6809], ["N", 0.3794, 0.8599, 0.7569], ["O", 0.2916, 0.1178, 0.6398], ["O", 0.442, 0.6552, 0.7724], ["O", 0.0894, 0.7964, 0.876], ["Si", 0.2002, 0.6924, 0.6503], ["O", 0.4996, 0.5558, 0.9654], ["O", 0.4184, 0.0955, 0.6862], ["O", 0.59, 0.8053, 0.7298], ["O", 0.2204, 0.3332, 0.9576], ["O", 0.5639, 0.0323, 0.9613], ["O", 0.9152, 0.1206, 0.8779], ["Si", 0.7456, 0.772, 0.8966], ["O", 0.5604, 0.1096, 0.7337], ["Si", 0.5606, 0.4267, 0.8474], ["Hf", 0.1117, 0.6312, 0.8689], ["Si", 0.0639, 0.2044, 0.8936], ["O", 0.9885, 0.145, 0.6967], ["O", 0.9367, 0.4997, 0.696], ["O", 0.4487, 0.4939, 0.639], ["O", 0.1774, 0.3241, 0.6386], ["O", 0.6733, 0.8286, 0.6359], ["Si", 0.1207, 0.7994, 0.8145], ["O", 0.8053, 0.1631, 0.6381], ["O", 0.9582, 0.9398, 0.8565], ["O", 0.1635, 0.5902, 0.7705], ["Si", 0.8039, 0.8304, 0.6514], ["Si", 0.3093, 0.4561, 0.8713], ["N", 0.9945, 0.4333, 0.9572], ["O", 0.625, 0.6636, 0.9177], ["O", 0.517, 0.1558, 0.9175], ["O", 0.7025, 0.8374, 0.9627], ["Si", 0.371, 0.0374, 0.6533], ["O", 0.7222, 0.1709, 0.7993], ["O", 0.231, 0.5286, 0.8553], ["O", 0.9129, 0.1946, 0.7482], ["Si", 0.9161, 0.2735, 0.9391], ["Si", 0.426, 0.037, 0.7554], ["Hf", 0.2281, 0.5107, 0.9368], ["Si", 0.862, 0.9628, 0.9495], ["O", 0.885, 0.1266, 0.9573], ["O", 0.5832, 0.3414, 0.7196], ["O", 0.1071, 0.7241, 0.7314], ["O", 0.7814, 0.0067, 0.8282], ["O", 0.3353, 0.5208, 0.9033], ["O", 0.7624, 0.8147, 0.685], ["O", 0.1055, 0.1155, 0.7433], ["Si", 0.198, 0.7419, 0.7593], ["O", 0.7298, 0.3533, 0.6364], ["O", 0.1167, 0.1356, 0.918], ["O", 0.0386, 0.5975, 0.636], ["O", 0.4952, 0.4407, 0.768], ["N", 0.5226, 0.0732, 0.6373], ["O", 0.0488, 0.6965, 0.9636], ["Si", 0.6568, 0.0128, 0.8107], ["O", 0.1275, 0.6075, 0.9154], ["O", 0.8537, 0.9331, 0.7345], ["O", 0.6877, 0.2176, 0.684], ["O", 0.2735, 0.429, 0.7422], ["Hf", 0.873, 0.3057, 0.7759], ["O", 0.2016, 0.6917, 0.6844], ["Si", 0.377, 0.4865, 0.7702], ["O", 0.8501, 0.9057, 0.9176], ["Hf", 0.5969, 0.3683, 0.789], ["O", 0.7654, 0.2228, 0.9264], ["O", 0.395, 0.1341, 0.8717], ["O", 0.7719, 0.4091, 0.7711], ["Hf", 0.4112, 0.0763, 0.8323], ["O", 0.9869, 0.9633, 0.9657], ["O", 0.4505, 0.478, 0.8564], ["Si", 0.0007, 0.5794, 0.9387], ["Si", 0.7956, 0.5213, 0.8879], ["O", 0.5247, 0.9815, 0.8307], ["O", 0.8575, 0.5321, 0.9207], ["O", 0.6434, 0.3063, 0.9629], ["Si", 0.3053, 0.4839, 0.65], ["O", 0.2646, 0.4621, 0.6839], ["O", 0.3859, 0.2956, 0.9153], ["O", 0.0359, 0.3128, 0.9143], ["O", 0.292, 0.1372, 0.9611], ["Hf", 0.1026, 0.1268, 0.6666], ["Si", 0.7299, 0.7977, 0.7191], ["Si", 0.6236, 0.5031, 0.7105], ["O", 0.1387, 0.0083, 0.6935], ["Hf", 0.1836, 0.5278, 0.8096], ["O", 0.3179, 0.6623, 0.9625], ["Si", 0.6869, 0.1942, 0.6496], ["Si", 0.5626, 0.1955, 0.7053], ["N", 0.1757, 0.6952, 0.8284], ["Si", 0.6174, 0.1756, 0.9435], ["O", 0.6761, 0.5086, 0.6788], ["O", 0.4657, 0.1319, 0.7849], ["O", 0.2897, 0.2558, 0.7045], ["O", 0.3053, 0.0571, 0.7401], ["N", 0.9607, 0.9759, 0.6417]]}, "structure_after_r2scan": {"lattice_angstrom": [[9.567, 5.524, 0.0], [-9.567, 5.524, 0.0], [0.0, 0.0, 46.831]], "sites_fractional": [["Ga", 0.0066, 0.5141, 0.5985], ["Ga", 0.1741, 0.8415, 0.5974], ["Ga", 0.9938, 0.9998, 0.6019], ["Ga", 0.1651, 0.3333, 0.5981], ["Ga", 0.3353, 0.6667, 0.598], ["Ga", 0.3296, 0.1672, 0.6001], ["Ga", 0.4957, 0.5037, 0.6011], ["Ga", 0.6651, 0.8374, 0.5981], ["Ga", 0.5059, 0.0112, 0.5991], ["Ga", 0.6727, 0.34, 0.5976], ["Ga", 0.8311, 0.6757, 0.5983], ["Ga", 0.8322, 0.1688, 0.5995], ["N", 0.1725, 0.6759, 0.584], ["N", 0.3364, 0.0068, 0.5847], ["N", 0.1627, 0.1648, 0.5862], ["N", 0.3313, 0.4989, 0.584], ["N", 0.4989, 0.8394, 0.5858], ["N", 0.4998, 0.336, 0.5877], ["N", 0.6613, 0.6662, 0.5848], ["N", 0.834, 0.0049, 0.5849], ["N", 0.6711, 0.1741, 0.5837], ["N", 0.8375, 0.5108, 0.5854], ["N", 0.0042, 0.8387, 0.5863], ["N", 0.0002, 0.3408, 0.5869], ["Ga", 0.1678, 0.668, 0.543], ["Ga", 0.3343, 0.0012, 0.5435], ["Ga", 0.1656, 0.1655, 0.5443], ["Ga", 0.3335, 0.4998, 0.5433], ["Ga", 0.5, 0.8345, 0.544], ["Ga", 0.4995, 0.3339, 0.5447], ["Ga", 0.6651, 0.6659, 0.5437], ["Ga", 0.8339, 0.0009, 0.5438], ["Ga", 0.6674, 0.1671, 0.5431], ["Ga", 0.8341, 0.5018, 0.5437], ["Ga", 0.0007, 0.8346, 0.5441], ["Ga", 0.9996, 0.334, 0.5443], ["N", 0.0, 0.5, 0.53], ["N", 0.1667, 0.8333, 0.53], ["N", 0.0, 0.0, 0.53], ["N", 0.1667, 0.3333, 0.53], ["N", 0.3333, 0.6667, 0.53], ["N", 0.3333, 0.1667, 0.53], ["N", 0.5, 0.5, 0.53], ["N", 0.6667, 0.8333, 0.53], ["N", 0.5, 0.0, 0.53], ["N", 0.6667, 0.3333, 0.53], ["N", 0.8333, 0.6667, 0.53], ["N", 0.8333, 0.1667, 0.53], ["Ga", 0.0, 0.5, 0.4882], ["Ga", 0.1667, 0.8333, 0.4882], ["Ga", 0.0, 0.0, 0.4882], ["Ga", 0.1667, 0.3333, 0.4882], ["Ga", 0.3333, 0.6667, 0.4882], ["Ga", 0.3333, 0.1667, 0.4882], ["Ga", 0.5, 0.5, 0.4882], ["Ga", 0.6667, 0.8333, 0.4882], ["Ga", 0.5, 0.0, 0.4882], ["Ga", 0.6667, 0.3333, 0.4882], ["Ga", 0.8333, 0.6667, 0.4882], ["Ga", 0.8333, 0.1667, 0.4882], ["N", 0.1667, 0.6667, 0.4745], ["N", 0.3333, 1.0, 0.4745], ["N", 0.1667, 0.1667, 0.4745], ["N", 0.3333, 0.5, 0.4745], ["N", 0.5, 0.8333, 0.4745], ["N", 0.5, 0.3333, 0.4745], ["N", 0.6667, 0.6667, 0.4745], ["N", 0.8333, 1.0, 0.4745], ["N", 0.6667, 0.1667, 0.4745], ["N", 0.8333, 0.5, 0.4745], ["N", 0.0, 0.8333, 0.4745], ["N", 1.0, 0.3333, 0.4745], ["Ga", 0.1667, 0.6667, 0.4327], ["Ga", 0.3333, 1.0, 0.4327], ["Ga", 0.1667, 0.1667, 0.4327], ["Ga", 0.3333, 0.5, 0.4327], ["Ga", 0.5, 0.8333, 0.4327], ["Ga", 0.5, 0.3333, 0.4327], ["Ga", 0.6667, 0.6667, 0.4327], ["Ga", 0.8333, 1.0, 0.4327], ["Ga", 0.6667, 0.1667, 0.4327], ["Ga", 0.8333, 0.5, 0.4327], ["Ga", 0.0, 0.8333, 0.4327], ["Ga", 1.0, 0.3333, 0.4327], ["N", 0.0, 0.5, 0.4191], ["N", 0.1667, 0.8333, 0.4191], ["N", 0.0, 0.0, 0.4191], ["N", 0.1667, 0.3333, 0.4191], ["N", 0.3333, 0.6667, 0.4191], ["N", 0.3333, 0.1667, 0.4191], ["N", 0.5, 0.5, 0.4191], ["N", 0.6667, 0.8333, 0.4191], ["N", 0.5, 0.0, 0.4191], ["N", 0.6667, 0.3333, 0.4191], ["N", 0.8333, 0.6667, 0.4191], ["N", 0.8333, 0.1667, 0.4191], ["Ga", 0.0, 0.5, 0.3773], ["Ga", 0.1667, 0.8333, 0.3773], ["Ga", 0.0, 0.0, 0.3773], ["Ga", 0.1667, 0.3333, 0.3773], ["Ga", 0.3333, 0.6667, 0.3773], ["Ga", 0.3333, 0.1667, 0.3773], ["Ga", 0.5, 0.5, 0.3773], ["Ga", 0.6667, 0.8333, 0.3773], ["Ga", 0.5, 0.0, 0.3773], ["Ga", 0.6667, 0.3333, 0.3773], ["Ga", 0.8333, 0.6667, 0.3773], ["Ga", 0.8333, 0.1667, 0.3773], ["N", 0.1667, 0.6667, 0.3636], ["N", 0.3333, 1.0, 0.3636], ["N", 0.1667, 0.1667, 0.3636], ["N", 0.3333, 0.5, 0.3636], ["N", 0.5, 0.8333, 0.3636], ["N", 0.5, 0.3333, 0.3636], ["N", 0.6667, 0.6667, 0.3636], ["N", 0.8333, 1.0, 0.3636], ["N", 0.6667, 0.1667, 0.3636], ["N", 0.8333, 0.5, 0.3636], ["N", 0.0, 0.8333, 0.3636], ["N", 1.0, 0.3333, 0.3636], ["H", 0.3333, 1.0, 0.3418], ["H", 0.1667, 0.1667, 0.3418], ["H", 0.3333, 0.5, 0.3418], ["H", 0.5, 0.8333, 0.3418], ["H", 0.6667, 0.6667, 0.3418], ["H", 0.6667, 0.1667, 0.3418], ["H", 0.8333, 0.5, 0.3418], ["H", 0.0, 0.8333, 0.3418], ["H", 1.0, 0.3333, 0.3418], ["Ga", 0.9979, 0.4902, 0.9979], ["Ga", 0.1504, 0.8093, 0.9969], ["Ga", 0.0034, 0.994, 0.0034], ["Ga", 0.1744, 0.3282, 0.9993], ["Ga", 0.3331, 0.6635, 0.0007], ["Ga", 0.3296, 0.1584, 0.9985], ["Ga", 0.4996, 0.5002, 0.0018], ["Ga", 0.6666, 0.83, 0.004], ["Ga", 0.5033, 0.9992, 0.9978], ["Ga", 0.6648, 0.3304, 0.0008], ["Ga", 0.8317, 0.6631, 0.9991], ["Ga", 0.8352, 0.16, 0.0032], ["N", 0.1622, 0.6556, 0.0138], ["N", 0.3272, 0.9871, 0.0103], ["N", 0.1682, 0.1635, 0.0144], ["N", 0.3308, 0.4958, 0.0145], ["N", 0.5001, 0.8329, 0.0134], ["N", 0.4953, 0.3285, 0.0132], ["N", 0.6675, 0.6645, 0.0159], ["N", 0.8343, 0.9962, 0.0155], ["N", 0.6699, 0.1642, 0.0143], ["N", 0.8344, 0.4967, 0.0127], ["N", 0.9988, 0.8248, 0.0143], ["N", 0.0045, 0.3266, 0.0128], ["Ga", 0.1656, 0.6656, 0.055], ["Ga", 0.3317, 0.9973, 0.0537], ["Ga", 0.1678, 0.1675, 0.0557], ["Ga", 0.3327, 0.4995, 0.0557], ["Ga", 0.4993, 0.8337, 0.0554], ["Ga", 0.4988, 0.3325, 0.0551], ["Ga", 0.6673, 0.666, 0.0565], ["Ga", 0.8336, 0.9998, 0.0568], ["Ga", 0.6665, 0.1663, 0.0557], ["Ga", 0.8341, 0.5002, 0.0547], ["Ga", 0.0, 0.8309, 0.0555], ["Ga", 0.0018, 0.3338, 0.0551], ["N", 0.0, 0.5, 0.0691], ["N", 0.1667, 0.8333, 0.0691], ["N", 0.0, 0.0, 0.0691], ["N", 0.1667, 0.3333, 0.0691], ["N", 0.3333, 0.6667, 0.0691], ["N", 0.3333, 0.1667, 0.0691], ["N", 0.5, 0.5, 0.0691], ["N", 0.6667, 0.8333, 0.0691], ["N", 0.5, 0.0, 0.0691], ["N", 0.6667, 0.3333, 0.0691], ["N", 0.8333, 0.6667, 0.0691], ["N", 0.8333, 0.1667, 0.0691], ["Ga", 0.0, 0.5, 0.1109], ["Ga", 0.1667, 0.8333, 0.1109], ["Ga", 0.0, 0.0, 0.1109], ["Ga", 0.1667, 0.3333, 0.1109], ["Ga", 0.3333, 0.6667, 0.1109], ["Ga", 0.3333, 0.1667, 0.1109], ["Ga", 0.5, 0.5, 0.1109], ["Ga", 0.6667, 0.8333, 0.1109], ["Ga", 0.5, 0.0, 0.1109], ["Ga", 0.6667, 0.3333, 0.1109], ["Ga", 0.8333, 0.6667, 0.1109], ["Ga", 0.8333, 0.1667, 0.1109], ["N", 0.1667, 0.6667, 0.1246], ["N", 0.3333, 1.0, 0.1246], ["N", 0.1667, 0.1667, 0.1246], ["N", 0.3333, 0.5, 0.1246], ["N", 0.5, 0.8333, 0.1246], ["N", 0.5, 0.3333, 0.1246], ["N", 0.6667, 0.6667, 0.1246], ["N", 0.8333, 1.0, 0.1246], ["N", 0.6667, 0.1667, 0.1246], ["N", 0.8333, 0.5, 0.1246], ["N", 0.0, 0.8333, 0.1246], ["N", 1.0, 0.3333, 0.1246], ["Ga", 0.1667, 0.6667, 0.1664], ["Ga", 0.3333, 1.0, 0.1664], ["Ga", 0.1667, 0.1667, 0.1664], ["Ga", 0.3333, 0.5, 0.1664], ["Ga", 0.5, 0.8333, 0.1664], ["Ga", 0.5, 0.3333, 0.1664], ["Ga", 0.6667, 0.6667, 0.1664], ["Ga", 0.8333, 1.0, 0.1664], ["Ga", 0.6667, 0.1667, 0.1664], ["Ga", 0.8333, 0.5, 0.1664], ["Ga", 0.0, 0.8333, 0.1664], ["Ga", 1.0, 0.3333, 0.1664], ["N", 0.0, 0.5, 0.18], ["N", 0.1667, 0.8333, 0.18], ["N", 0.0, 0.0, 0.18], ["N", 0.1667, 0.3333, 0.18], ["N", 0.3333, 0.6667, 0.18], ["N", 0.3333, 0.1667, 0.18], ["N", 0.5, 0.5, 0.18], ["N", 0.6667, 0.8333, 0.18], ["N", 0.5, 0.0, 0.18], ["N", 0.6667, 0.3333, 0.18], ["N", 0.8333, 0.6667, 0.18], ["N", 0.8333, 0.1667, 0.18], ["Ga", 0.0, 0.5, 0.2218], ["Ga", 0.1667, 0.8333, 0.2218], ["Ga", 0.0, 0.0, 0.2218], ["Ga", 0.1667, 0.3333, 0.2218], ["Ga", 0.3333, 0.6667, 0.2218], ["Ga", 0.3333, 0.1667, 0.2218], ["Ga", 0.5, 0.5, 0.2218], ["Ga", 0.6667, 0.8333, 0.2218], ["Ga", 0.5, 0.0, 0.2218], ["Ga", 0.6667, 0.3333, 0.2218], ["Ga", 0.8333, 0.6667, 0.2218], ["Ga", 0.8333, 0.1667, 0.2218], ["N", 0.1667, 0.6667, 0.2355], ["N", 0.3333, 1.0, 0.2355], ["N", 0.1667, 0.1667, 0.2355], ["N", 0.3333, 0.5, 0.2355], ["N", 0.5, 0.8333, 0.2355], ["N", 0.5, 0.3333, 0.2355], ["N", 0.6667, 0.6667, 0.2355], ["N", 0.8333, 1.0, 0.2355], ["N", 0.6667, 0.1667, 0.2355], ["N", 0.8333, 0.5, 0.2355], ["N", 0.0, 0.8333, 0.2355], ["N", 1.0, 0.3333, 0.2355], ["H", 0.3333, 1.0, 0.2573], ["H", 0.1667, 0.1667, 0.2573], ["H", 0.3333, 0.5, 0.2573], ["H", 0.5, 0.8333, 0.2573], ["H", 0.6667, 0.6667, 0.2573], ["H", 0.6667, 0.1667, 0.2573], ["H", 0.8333, 0.5, 0.2573], ["H", 0.0, 0.8333, 0.2573], ["H", 1.0, 0.3333, 0.2573], ["O", 0.2193, 0.9756, 0.8237], ["N", 0.2924, 0.6234, 0.6369], ["O", 0.2863, 0.4386, 0.799], ["O", 0.9114, 0.5226, 0.8678], ["O", 0.7195, 0.6552, 0.7283], ["Si", 0.5067, 0.8197, 0.7592], ["O", 0.9625, 0.7657, 0.8265], ["O", 0.4854, 0.2988, 0.8268], ["O", 0.2555, 0.8629, 0.6407], ["Si", 0.4807, 0.26, 0.8955], ["Si", 0.2564, 0.23, 0.9377], ["Si", 0.9561, 0.1073, 0.7306], ["O", 0.701, 0.8655, 0.8731], ["O", 0.1866, 0.3039, 0.8715], ["Si", 0.3207, 0.4203, 0.7105], ["O", 0.4839, 0.5224, 0.7074], ["Si", 0.8363, 0.9951, 0.8574], ["Hf", 0.852, 0.55, 0.6631], ["Si", 0.0593, 0.6719, 0.7004], ["O", 0.8167, 0.6952, 0.6378], ["O", 0.9984, 0.3881, 0.8085], ["Si", 0.648, 0.6709, 0.9513], ["O", 0.7765, 0.6557, 0.9619], ["N", 0.623, 0.4101, 0.8796], ["O", 0.6197, 0.9229, 0.7826], ["O", 0.1241, 0.8188, 0.7798], ["N", 0.8174, 0.7003, 0.88], ["Si", 0.962, 0.81, 0.8594], ["O", 0.6698, 0.5301, 0.8217], ["Si", 0.2071, 0.1061, 0.7222], ["O", 0.9905, 0.7379, 0.6797], ["N", 0.3778, 0.8712, 0.7578], ["O", 0.2886, 0.117, 0.6396], ["O", 0.4359, 0.6645, 0.773], ["O", 0.0929, 0.8122, 0.876], ["Si", 0.199, 0.6923, 0.6504], ["O", 0.5023, 0.5604, 0.9651], ["O", 0.4162, 0.0984, 0.686], ["O", 0.5829, 0.809, 0.7298], ["O", 0.2185, 0.3398, 0.9574], ["O", 0.556, 0.0371, 0.9604], ["O", 0.912, 0.134, 0.8777], ["Si", 0.7455, 0.7864, 0.8964], ["O", 0.5592, 0.1158, 0.7334], ["Si", 0.562, 0.4422, 0.847], ["Hf", 0.1145, 0.6476, 0.8685], ["Si", 0.0615, 0.2146, 0.8931], ["O", 0.9855, 0.1491, 0.6966], ["O", 0.9374, 0.5083, 0.6971], ["O", 0.4446, 0.4913, 0.6389], ["O", 0.1746, 0.3238, 0.6384], ["O", 0.6705, 0.8269, 0.636], ["Si", 0.1186, 0.8139, 0.814], ["O", 0.8037, 0.1667, 0.6382], ["O", 0.9597, 0.9559, 0.8574], ["O", 0.1584, 0.6005, 0.7699], ["Si", 0.8026, 0.8321, 0.6518], ["Si", 0.3073, 0.4689, 0.8706], ["N", 0.9906, 0.44, 0.9571], ["O", 0.6256, 0.6768, 0.9176], ["O", 0.5161, 0.1686, 0.9169], ["O", 0.7012, 0.8442, 0.9631], ["Si", 0.3695, 0.0389, 0.6534], ["O", 0.7278, 0.1831, 0.7974], ["O", 0.2332, 0.5456, 0.8547], ["O", 0.9147, 0.2083, 0.7475], ["Si", 0.912, 0.2812, 0.9391], ["Si", 0.4269, 0.0487, 0.7557], ["Hf", 0.2243, 0.5174, 0.936], ["Si", 0.8584, 0.972, 0.9497], ["O", 0.88, 0.1352, 0.9583], ["O", 0.5775, 0.3462, 0.7192], ["O", 0.1129, 0.7425, 0.7304], ["O", 0.7835, 0.0196, 0.8276], ["O", 0.3336, 0.5309, 0.9029], ["O", 0.7601, 0.8188, 0.6853], ["O", 0.1001, 0.1198, 0.7436], ["Si", 0.1958, 0.7544, 0.7594], ["O", 0.7289, 0.357, 0.6363], ["O", 0.1164, 0.1457, 0.9171], ["O", 0.0375, 0.5975, 0.6359], ["O", 0.4953, 0.4538, 0.7673], ["N", 0.5214, 0.0766, 0.6372], ["O", 0.0485, 0.7042, 0.9635], ["Si", 0.6603, 0.027, 0.8097], ["O", 0.1252, 0.6152, 0.9154], ["O", 0.8459, 0.9415, 0.7346], ["O", 0.6854, 0.2249, 0.6839], ["O", 0.2741, 0.4397, 0.7418], ["Hf", 0.8788, 0.3233, 0.7751], ["O", 0.2012, 0.6927, 0.6844], ["Si", 0.3749, 0.4962, 0.7703], ["O", 0.8466, 0.9217, 0.9175], ["Hf", 0.6011, 0.3869, 0.7888], ["O", 0.7618, 0.2254, 0.9258], ["O", 0.3966, 0.1495, 0.8707], ["O", 0.7733, 0.4228, 0.7705], ["Hf", 0.413, 0.0916, 0.8311], ["O", 0.9858, 0.9747, 0.9652], ["O", 0.4474, 0.4882, 0.8558], ["Si", 0.9985, 0.5872, 0.9385], ["Si", 0.7966, 0.5358, 0.8876], ["O", 0.5297, 0.0005, 0.8298], ["O", 0.856, 0.54, 0.9205], ["O", 0.6465, 0.3125, 0.9628], ["Si", 0.3021, 0.4833, 0.65], ["O", 0.2577, 0.4614, 0.6836], ["O", 0.3853, 0.3072, 0.915], ["O", 0.0332, 0.3205, 0.9147], ["O", 0.2908, 0.1445, 0.9605], ["Hf", 0.0992, 0.1296, 0.6669], ["Si", 0.7246, 0.8038, 0.7194], ["Si", 0.6209, 0.5092, 0.7103], ["O", 0.1365, 0.0134, 0.694], ["Hf", 0.1842, 0.5414, 0.809], ["O", 0.3163, 0.6651, 0.9625], ["Si", 0.6853, 0.1982, 0.6496], ["Si", 0.5594, 0.2009, 0.7052], ["N", 0.1728, 0.7082, 0.8278], ["Si", 0.6143, 0.1817, 0.9428], ["O", 0.6786, 0.5151, 0.6791], ["O", 0.4696, 0.1476, 0.7846], ["O", 0.2865, 0.2605, 0.7051], ["O", 0.3049, 0.0669, 0.7405], ["N", 0.9583, 0.9787, 0.6418]]}, "definitions": "The barrier for holes is the channel's valence edge less the insulator's, and that for electrons is the insulator's conduction edge less the channel's. By our own rule, the glass's valence edge passes over one filled level for every 20 anions, which in oxides usually puts it 0.2 to 0.7 eV under the highest, and with nitrogen can put it further. Its conduction edge passes over up to as many empty levels that are spread over fewer than ten atoms.", "run_times": ["r²SCAN and HSE06 on the channel's crystal (4 atoms): 11 s on 16 vCPUs (Intel Xeon).", "melt, quench and vibrations of the glass with PET-MAD, 6 runs (116 atoms): 3,209 to 3,481 s each on 4 vCPUs (AMD EPYC).", "r²SCAN relaxation of the glass in the DFT code, 6 runs (116 atoms): 228 to 942 s each on 16 vCPUs (AMD EPYC, Intel Xeon).", "levels of the glass in the DFT code, once with HSE06 and twice with dielectric-dependent PBE0, 6 runs (116 atoms): 462 to 1,252 s each on 16 vCPUs (AMD EPYC, Intel Xeon).", "melt and quench of the insulator on the channel with PET-MAD, 10 runs (293 atoms): 1,314 to 7,135 s each on 16 vCPUs (AMD EPYC, Intel Xeon).", "r²SCAN relaxation of the stack in the DFT code, 10 runs (383 atoms): 347 to 635 s each on 16 vCPUs (AMD EPYC, Intel Xeon)."]}